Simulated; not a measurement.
{"formula": "MoNi4", "space_group": "I4/m", "property": "lattice thermal conductivity", "of": {"temperature_K": 600}, "method": {"name": "the phonons' Boltzmann equation with three-phonon, four-phonon and isotope scattering but none by electrons, and wave-like tunnelling between branches, on forces from r²SCAN", "program": "The DFT code, phono3py 4.13 and FourPhonon 1.3, with our own scripts for the force constants", "known_error": "In our test on six metals, against the lattice's part in published calculations that have the electrons' scattering, three came within 15% and three were about 2 to 4 times too high, and four carbides and nitrides that we checked for their high values were 4 to 9 times too high."}, "notes": ["The conductivity is a mean over directions, for the perfect lattice as it is at 0 K, whether or not that survives to this temperature.", "The force constants were fitted to the forces in 138 randomly displaced supercells, without the long-range forces of Born charges, which need a gap.", "In r²SCAN the crystal has no gap, or one of under 0.1 eV. Heat that electrons carry, which is most of a good metal's, is left out, and so is their scattering of phonons. In our test, InAs, InSb and black phosphorus, whose calculated gaps are under 0.1 eV, came within 13% of their measured conductivities. Cu, TiC and θ-TaN came within 15% of the lattice's part in published calculations that have that scattering, but W was 4 times as high. Al was about 2 to 3.5 times as high as published even without it.", "The strongest bonds set the cubic forces' share, which says little of a loosely held atom.", "The carriers' medians are weighted by the heat that each mode carries, and that of the free path needn't be the product of the other two. These medians follow whichever modes still carry the heat, so more scattering can raise them.", "Branches are counted from the lowest at each wavevector.", "The phonons' mesh has 2,430 wavevectors, and a listed mode's share of the heat is that of all its equivalent wavevectors together. The modes nearest Γ also stand for the longer waves that the mesh misses, so their shares, and those of the lowest frequencies, depend on the mesh. The four-phonon rates are sampled at random, so the lifetime and share of a mode that is scattered mostly that way can be far off.", "Tunnelling between branches is in the conductivity, and is left out of the shares of the heat and of the medians. Tunnelling isn't calculated again for any figure in grains, with one isotope or without four-phonon scattering.", "The grains' walls are taken to scatter every phonon.", "The heat capacity and the diffusivity too are the vibrations' alone.", "The supercells' electrons are smeared by 0.2 eV, which weakens any anomaly that comes from the Fermi surface.", "Wavevectors q are in the reciprocal axes of the conventional cell."], "structure": {"cell": {"a": 5.673, "c": 3.52}, "sites": [["Mo", "2a", 0, 0, 0], ["Ni", "8h", 0.1988, 0.4008, 0]], "relaxed_in": "r²SCAN", "starting_structure": "a measured one from the Crystallography Open Database"}, "values": {"conductivity_W_per_m_K": 9.4, "conductivity_by_axis_W_per_m_K": {"a": 8.9, "b": 8.9, "c": 10}, "isotopically_pure_conductivity_W_per_m_K": 10, "conductivity_in_100_nm_grains_W_per_m_K": 8.2, "lattice_thermal_diffusivity_mm2_per_s": 2.6, "isochoric_heat_capacity_MJ_per_m3_K": 3.58, "heat_carriers": {"median_free_path_nm": 7.0, "median_speed_km_per_s": 2.6, "median_lifetime_ps": 3.0, "percent_of_heat_capacity_that_carries_half_the_heat": 7.6}, "frequency_below_which_heat_is_carried_cm-1": {"50%": 142, "90%": 211}, "percent_of_heat_by_frequency_cm-1": {"0 to 25": 2, "25 to 50": 10, "50 to 75": 8, "75 to 100": 9, "100 to 125": 12, "125 to 150": 14, "150 to 175": 16, "175 to 200": 15, "200 to 225": 9, "225 to 250": 5, "over 250": 1}, "percent_of_heat_by_branch": {"1": 18, "2": 16, "3": 25, "4": 8, "5": 6, "6": 5, "7 to 15": 22}, "modes_that_carry_the_most_heat": [{"branch": 3, "at": "q = (1/9, 0, 0)", "equivalent_wavevectors": 4, "frequency_cm-1": 40, "speed_km_per_s": 6.2, "lifetime_ps": 21, "percent_of_heat": 2.1}, {"branch": 3, "at": "q = (0, 0, 1/15)", "equivalent_wavevectors": 2, "frequency_cm-1": 37, "speed_km_per_s": 5.8, "lifetime_ps": 49, "percent_of_heat": 2.0}, {"branch": 3, "at": "q = (1/9, 0, 1/15)", "equivalent_wavevectors": 8, "frequency_cm-1": 60, "speed_km_per_s": 6.5, "lifetime_ps": 7.3, "percent_of_heat": 1.4}, {"branch": 1, "at": "q = (1/9, 0, 0)", "equivalent_wavevectors": 4, "frequency_cm-1": 22, "speed_km_per_s": 4.2, "lifetime_ps": 26, "percent_of_heat": 1.2}, {"branch": 3, "at": "q = (1/9, 1/9, 0)", "equivalent_wavevectors": 4, "frequency_cm-1": 58, "speed_km_per_s": 6.2, "lifetime_ps": 9.2, "percent_of_heat": 0.8}, {"branch": 3, "at": "q = (1/9, 1/9, 1/15)", "equivalent_wavevectors": 8, "frequency_cm-1": 74, "speed_km_per_s": 6.4, "lifetime_ps": 4.9, "percent_of_heat": 0.8}, {"branch": 2, "at": "q = (1/9, 0, 1/15)", "equivalent_wavevectors": 8, "frequency_cm-1": 33, "speed_km_per_s": 4.0, "lifetime_ps": 11, "percent_of_heat": 0.7}, {"branch": 2, "at": "q = (1/9, 0, 0)", "equivalent_wavevectors": 4, "frequency_cm-1": 25, "speed_km_per_s": 3.9, "lifetime_ps": 16, "percent_of_heat": 0.6}], "heat_capacity_weighted_anharmonic_linewidth_percent_of_frequency": 1.4, "cubic_forces_at_classical_thermal_displacements_percent_of_harmonic": 21, "four_phonon_percent_of_heat_carrying_phonons_scattering": 20, "tunnelling_percent_of_conductivity": 4}, "ground_state": {"method": "r²SCAN", "program": "dft", "energy_above_hull_meV_per_atom": 6, "magnetic_order": "none"}, "notes_on_the_results": {"notes": ["The conductivity would be 37% higher without four-phonon scattering, and 5% lower in the relaxation-time approximation.", "Our own correction for the longest sound waves, which phono3py's mesh samples poorly, gives 5% of the conductivity.", "A separate calculation of its harmonic spectrum, by frozen waves, found no imaginary mode at its own wavevectors."]}, "run_times": {"this_property": ["Drawing of randomly displaced supercells: 1 s on 4 vCPUs (AMD EPYC).", "r²SCAN single point, 138 runs: from 20 s (20 atoms, 72 k-points) to 2.6 min (30 atoms, 144 k-points) on 16 vCPUs, summing to 1.9 h.", "r²SCAN single point, 4 runs (20 atoms, 4×4×4 k-mesh): 99 s to 1.9 min each on 4 vCPUs (Intel Xeon), summing to 7.0 min.", "phono3py and FourPhonon, phonon Boltzmann transport with three-phonon scattering and randomly sampled four-phonon processes, after a fit of force constants to given forces (5 atoms, 2,430 three-phonon q-points): 3.9 min on 16 vCPUs (AMD EPYC).", "Together these used 31 vCPU-hours."]}}